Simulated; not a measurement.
{"formula": "Sc3Ti", "space_group": "P6_3/mmc", "property": "optical response and colour of a metal", "method": {"name": "r²SCAN", "program": "dft", "known_error": "In our tests on 21 metals, its reflectance near 633 nm missed the measured one by 4 percentage points in the median, but by 19 to 28 in copper, TiN and AuAl₂, and in an earlier test by 38 in VN."}, "notes": ["The spectrum is that of independent particles, without local fields or spin–orbit coupling. The free electrons' damping isn't calculated, but taken as 0.1 eV. The transitions between bands are smeared by 0.1 eV, and their lifetimes, which would smooth peaks and dips, are left out.", "A reflectance is a flat surface's at normal incidence, and the colour is that of its mirror reflection in daylight. They and ε are means over polarisations. The film is free-standing and has that mean ε, and the sunlight is AM1.5G. The sphere is far smaller than the wavelength, and a value for a range is a mean over photon energy.", "These are the figures of the magnetic order that is given, and can change much with that order. The plasma energy and colour can be far off if the moments are false.", "The lowest plasmon is taken as the first energy at which ε₁ rises through zero with an ε₂ under 2, or under 5 if that zero is sharp. The strongest peak of energy loss can lie far higher.", "The remaining notes are on the crystal's structure and ground state.", "r²SCAN can give a metal moments that are too large, or that the real one lacks, and can choose the wrong order."], "structure": {"cell": {"a": 6.456, "c": 5.087}, "sites": [["Sc", "6h", 0.8292, 0.6584, 0.25], ["Ti", "2c", "1/3", "2/3", 0.25]], "relaxed_in": "r²SCAN", "starting_structure": "a calculated one from the Open Quantum Materials Database"}, "values": {"unscreened_plasma_energy_of_free_electrons_eV": 2.54, "least_unscreened_plasma_energy_over_polarisations_eV": 2.01, "polarisation_of_plasmon_and_onset": "along c", "lowest_plasmon_eV": 7.59, "interband_onset_eV": null, "reflectance_percent": {"450 nm": 56, "550 nm": 53, "633 nm": 56, "650 nm": 56}, "permittivity_at_633_nm": {"ε1": -0.57, "ε2": 23}, "interband_ε2": {"0.5 eV": 35, "0.75 eV": 33, "1 eV": 25, "1.25 eV": 25, "1.5 eV": 23, "2 eV": 22, "3 eV": 11, "5 eV": 4.0}, "plasmonic_quality_−ε1/ε2_at_633_nm": 0.02, "colour_CIELAB": {"L*": 79, "a*": 1, "b*": -2, "C*": 2}, "sunlight_absorbed_by_an_opaque_piece_percent": 45, "daylight_through_a_10_nm_film_percent": 23, "width_of_hyperbolic_range_eV": 0.0, "absorption_of_a_small_sphere_in_water_um2_per_um3": {"400 to 700 nm": 16, "700 to 1350 nm": 5.1}, "mean_interband_ε2_from_800_to_2500_nm": 27}, "ground_state": {"method": "r²SCAN", "program": "dft", "energy_above_hull_meV_per_atom": 80, "magnetic_order": "antiferromagnetic"}, "notes_on_the_results": {"notes": ["The free electrons' plasma energy is 2.54 eV (2.0 across c and 3.4 along c). The plasmon is given for light polarised along c, where the crystal conducts best. That polarisation's ε₁ first rises through zero at 0.73 eV, but with an ε₂ of 31 that is too damped to count as a plasmon. The lowest zero that is sharp, or has little loss, is the plasmon at 7.59 eV. By axis, the lowest plasmons are: 5.81 eV (a zero at 0.33 eV is too damped) across c and 7.59 eV (a zero at 0.73 eV is too damped) along c.", "Up to 8 eV, the mean ε₂ of the transitions between bands has a local peak of 6.5 at 6.6 eV. For light polarised along c, the ε₂ of the transitions between bands is already over 1 at 0.3 eV, the lowest energy that is looked at, so no onset is given. A clear window, in which it stays under 1 just above the plasmon, is looked for only where the plasmon lies under 5 eV.", "At 633 nm, by axis, ε is −2.1 + 22i across c and 2.5 + 24i along c. Depending on the polarisation, it reflects 57% across c and 55% along c, a contrast of 2 points.", "The absorption of a small sphere of it in water has no strong, clear peak between 0.5 and 5 eV, but rises to 131 μm² per μm³ by 5 eV. The sphere's plasmon needs ε₁ near −3.5 and a small ε₂.", "From 0.33 eV to 0.73 eV, ε₁ is negative for one polarisation and positive for another, and that is the widest of several such stretches. But to count as hyperbolic it has to be larger in size than ε₂ in both, and no such range is 0.05 eV wide. Within that stretch it comes nearest at 0.55 eV, where ε is 11 + 36i across c and −11 + 37i along c."]}, "run_times": {"this_property": ["r²SCAN single point with independent-particle optics (8 atoms, 640 k-points, 138 bands, k·p interpolation between the k-points, spin-polarised): 3.4 min on 4 vCPUs (AMD EPYC)."]}}